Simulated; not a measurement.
{"formula": "Mn2Ir9Zn", "space_group": "P4/mmm", "property": "relaxed structure and formation energy", "method": {"name": "r²SCAN", "program": "dft", "known_error": "On magnetic metals in our tests, it missed measured formation enthalpies by 0.08 eV per atom and volumes by 2% on average. Its competing phases and elements may have used any of our builds. Put on one zero, their energies agreed within 0.13 meV per atom in nine of ten, but about one magnetic run in fifty ended in another state."}, "notes": ["A learned potential took the relaxation's first steps, and DFT finished it. No distortion of lower symmetry was looked for, except any that an order of spins or orbitals brings, so the crystal may be unstable against one.", "The values with spin–orbit coupling rest on a further run, with no atom moved and the spins started along c. All the others leave it out.", "The hull is built from a list of measured and predicted phases of these elements, in the same method. Most of those were relaxed by a learned potential and then loosely by DFT, which in a few left the potential's cell as it was.", "In our tests the cohesive energies of 22 transition metals missed by 0.4 eV per atom on average, and a compound carries its elements' errors in proportion.", "The states at the Fermi level are averaged over about 0.1 eV.", "A label such as Ir1 counts that element's sites, in the structure's order.", "The formation energy is relative to antiferromagnetic δ-Mn (lower in r²SCAN than its usual form), fcc Ir and hcp Zn.", "Our list of phases has no other structure of this formula, so none was compared.", "r²SCAN can give a metal moments that are too large, or that the real one lacks, and can choose the wrong order."], "caution": "Some of these results are doubtful; see the notes after them.", "structure": {"cell": {"a": 3.829, "c": 11.428}, "sites": [["Mn", "2g", 0, 0, 0.3315], ["Ir", "1c", 0.5, 0.5, 0], ["Ir", "2e", 0, 0.5, 0.5], ["Ir", "2h", 0.5, 0.5, 0.3346], ["Ir", "4i", 0, 0.5, 0.1695], ["Zn", "1a", 0, 0, 0]], "relaxed_in": "r²SCAN", "before_relaxation": {"source": "a calculated one from the Alexandria database", "space_group": "P4/mmm", "cell": {"a": 3.832, "c": 11.512}, "sites": [["Mn", "2g", 0, 0, 0.3311], ["Ir", "1c", 0.5, 0.5, 0], ["Ir", "2e", 0, 0.5, 0.5], ["Ir", "2h", 0.5, 0.5, 0.3357], ["Ir", "4i", 0, 0.5, 0.1731], ["Zn", "1a", 0, 0, 0]]}}, "values": {"formation_energy_eV_per_atom": -0.137, "energy_above_hull_meV_per_atom": 78, "cohesive_energy_eV_per_atom": 6.14, "band_gap_eV": 0.0, "states_at_fermi_level_per_eV_per_atom": 1.03, "unenhanced_sommerfeld_coefficient_mJ_per_K2_per_mol_of_atoms": 2.42, "density_g_per_cm3": 18.88, "volume_Å3_per_atom": 13.96, "magnetic_order": "antiferromagnetic", "kind_of_order_is_decided_in_this_method": true, "net_moment_μB_per_formula_unit": 0.0, "formation_energy_with_spin_orbit_eV_per_atom": -0.145, "band_gap_with_spin_orbit_eV": 0.0, "states_at_fermi_level_with_spin_orbit_per_eV_per_atom": 1.0, "dimensions_of_bonding": 3, "is_polar": false, "nearest_neighbours_Å": {"Mn–Ir": 2.66, "Ir–Ir": 2.69, "Ir–Zn": 2.71}, "neighbours": {"Mn": "12 Ir (4 at 2.66, 4 at 2.71 and 4 at 2.72 Å) [cuboctahedron]", "Ir1": "4 Zn at 2.71 Å and 8 Ir at 2.72 Å [cuboctahedron]", "Ir2": "8 Ir (4 at 2.69 and 4 at 2.71 Å) and 4 Mn at 2.72 Å [cuboctahedron]", "Ir3": "8 Ir at 2.69 Å and 4 Mn at 2.71 Å [cuboctahedron]", "Ir4": "2 Mn at 2.66 Å, 8 Ir (2 at 2.69, 4 at 2.71 and 2 at 2.72 Å) and 2 Zn at 2.72 Å [cuboctahedron]", "Zn": "12 Ir (4 at 2.71 and 8 at 2.72 Å) [cuboctahedron]"}, "shortest_distances_of_other_pairs_Å": {"Mn–Zn": 3.79, "Mn–Mn": 3.83, "Zn–Zn": 3.83}, "lowest_mixture_of_other_formulas": [{"formula": "MnIr7", "space_group": "Fm-3m", "share_of_atoms": 0.667, "formation_energy_eV_per_atom": -0.144, "structure_is_from": "Alexandria"}, {"formula": "MnIr", "space_group": "P4/mmm", "share_of_atoms": 0.167, "formation_energy_eV_per_atom": -0.471, "structure_is_by_analogy": true}, {"formula": "IrZn", "space_group": "C2/m", "share_of_atoms": 0.167, "formation_energy_eV_per_atom": -0.24, "structure_is_from": "OQMD"}], "energy_above_that_mixture_meV_per_atom": 78}, "notes_on_the_results": {"notes": ["In its magnetic order, a distortion strains the crystal by up to 0.3%, which is averaged out in the structure that is given."]}, "run_times": {"relaxation_and_ground_state": ["The learned potential PET-OMat, first guess at the structure, which DFT may not use (12 atoms): 9 s on 4 vCPUs (Intel Xeon).", "r²SCAN single point, 3 runs (12 atoms, spin-polarised): from 28 s to 43 s (both of those: 256 k-points, light settings) on 4 vCPUs (Intel Xeon), summing to 1.7 min.", "r²SCAN single point, 14 runs (spin-polarised): from 9 s (24 atoms, 128 k-points, light settings) to 37 s (24 atoms, 300 k-points) on 16 vCPUs, summing to 4.6 min.", "r²SCAN relaxation, 3 runs (spin-polarised, 5 steps): from 23 s to 39 s (both of those: 12 atoms, 256 k-points) on 16 vCPUs, summing to 86 s.", "r²SCAN single point with band energies (24 atoms, 300 k-points, bands at 120 k-points, spin-polarised): 68 s on 16 vCPUs (AMD EPYC).", "r²SCAN single point with density of states (24 atoms, 72 k-points, 576-point k-mesh for the density of states, spin-polarised): 29 s on 16 vCPUs (AMD EPYC).", "r²SCAN+SOC single point with density of states (24 atoms, 72 k-points, 576-point k-mesh for the density of states): 1.9 min on 16 vCPUs (AMD EPYC).", "Together these used 2.7 vCPU-hours."]}}